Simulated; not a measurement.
{"material": "amorphous SiO₂/largely crystalline HfO₂ with an oxide layer of 75% Ho and 25% Ce", "family": "dipole layers between amorphous silica and largely crystalline hafnia", "design": {"dopant": "Ho", "codopant": "Ce", "share": 25}, "added_cations_1e14_per_cm2": {"Ce": 1.81, "Ho": 5.44}, "method": "Learned potentials made this structure. NEP89 quenched the two films, and PET-MAD relaxed them, and then, with every mass set to 25 u, melted the middle of the stack at 5000 K, held it at 3200 K for 4.5 ps, cooled it to 1400 K in 9 ps and then to 100 K, and relaxed it. r²SCAN in our DFT code at 500 eV (PAW, Γ point, dipole correction) then relaxed it for up to 12 steps, towards 0.12 eV/Å. Atoms tagged 0 stayed where the potentials put them, and those tagged 2 moved as one body. The undoped stacks' and crystalline oxides' values were calculated beforehand in our DFT code, with the same PAW files. A threshold shift is the vacuum step of a blank, which is the same stack with a layer of HfO₂, less this stack's. The learned potential is poor for open 4f shells, so it melted Y in place of Ho, and only the DFT relaxation tells the two apart. There Ho is trivalent, with its 4f electrons held in the core, so their levels are left out of the gap.", "check_against_measurements": "This method missed its check: for six elements, differences between mean shifts were 0.32 V off, where 0.25 was allowed and predicting no change gives 0.44. That supports a large change's direction, and not its size. The other quantities are unchecked. No measured shift was compared for Ce. No measured shift was compared for Ho.", "limits": "There is no silicon channel, gate metal or fixed charge, and the layer was put at the interface by hand. The potentials have no explicit long-range electrostatics. PET-MAD's energies favour large dipoles more than r²SCAN's do, so it probably exaggerates differences between layers. The slab's free faces can set its gap. The melt's height is fixed by an assumed volume for each oxide, which the added thickness mostly repeats.", "note": "This is one small glass. Its step scatters from glass to glass by 0.6 to 1.2 V, depending on the layer, so only the mean of many is a prediction. A state's shares are as our DFT code divides it among the atoms, and another division would give other shares.", "caution": "Some of these results are doubtful; see the notes after them.", "zero_of_the_shifts": "The blank only adds HfO₂ to HfO₂, which should shift nothing, yet its vacuum step lies 0.26 ± 0.05 V from that of the stack with no layer, for an unknown cause. So the zero of these shifts is unsure by about that much, and those from the blank were mostly more negative than the measured ones.", "threshold_shift_of_all_cells_V": {"mean": -0.411, "standard_error": 0.067, "cells": 126, "mean_from_the_stack_with_no_layer": -0.133}, "r2SCAN": {"vacuum_step_hafnia_less_silica_eV": -1.766, "slab_gap_eV": 1.705, "highest_filled_state_shares": {"O": 0.95, "Si": 0.02, "Hf": 0.01, "Ce": 0.0, "Ho": 0.03}, "lowest_empty_state_shares": {"O": 0.04, "Si": 0.0, "Hf": 0.0, "Ce": 0.96, "Ho": 0.0}, "threshold_shift_V": 0.216, "largest_force_left_eV_per_angstrom": 0.104, "dopants": {"Ce": {"effective_coordination_number": 5.42, "oxygen_bond_angstrom": 2.221, "share_of_its_oxygens_on_Si": 0.09, "share_of_its_oxygens_on_Hf": 0.91}, "Ho": {"effective_coordination_number": 5.22, "oxygen_bond_angstrom": 2.263, "share_of_its_oxygens_on_Si": 0.64, "share_of_its_oxygens_on_Hf": 0.56}}, "Si_O_Si_bridges": 38, "oxygens_on_one_Si": 20, "O_O_bonds": 0}, "structure_from_the_learned_potentials": {"cell_angstrom": [10.5, 10.5, 29.0], "elements": "O O Si O O O O O O O Si O O O Si Si O O Si Si O O Si Si O O Si O Si Si O Si Si Si Si Si O Si Si O Si O Si O O O O O Si O O O O O O Si O O O O O O O Si O O Si O O O O O Hf O O Hf O O O O O Hf Hf Hf O Hf O O O O Hf O O O Hf O O Hf Hf O O O O O O O Hf O O O Hf Hf Hf O O O O O O O O Hf O O O Hf Hf Hf O Hf O Hf O O Hf O O O O Hf Hf Hf O O Ce O O O Ho O Ho O O Ho Ho O Ho O O O O Ce Ho O O", "tags": "010111010010110100001001011111000111000000000101000011110111110111111000211212212211112222212211112211211212211121122121221121121222211211221221111111111111111111111", "positions_angstrom": [[8.918, 8.432, 8.242], [0.94, 7.144, 15.998], [9.775, 1.052, 7.009], [7.839, 9.924, 9.978], [2.349, 6.892, 10.458], [4.041, 8.122, 12.123], [4.837, 8.443, 7.84], [6.527, 7.234, 13.077], [6.283, 1.078, 8.456], [0.777, 1.049, 6.421], [3.38, 9.271, 16.724], [5.702, 6.305, 5.412], [0.914, 0.659, 11.032], [4.85, 6.915, 9.868], [7.134, 6.383, 6.284], [1.27, 6.564, 14.485], [3.78, 4.45, 5.157], [2.109, 9.531, 5.297], [1.842, 8.138, 6.138], [5.511, 2.351, 7.811], [10.161, 8.795, 10.909], [2.535, 3.349, 7.111], [4.111, 5.93, 5.808], [8.548, 3.268, 10.216], [6.579, 3.515, 7.588], [0.802, 7.686, 13.36], [0.417, 1.556, 9.807], [8.339, 5.905, 16.52], [10.351, 8.817, 12.567], [8.783, 8.61, 9.925], [4.159, 5.885, 7.432], [8.142, 3.76, 7.31], [2.794, 3.078, 8.68], [1.309, 0.984, 12.588], [2.193, 5.313, 10.869], [8.008, 7.253, 12.485], [8.94, 2.442, 6.709], [2.239, 0.499, 5.995], [9.228, 8.556, 6.652], [8.087, 7.658, 5.882], [5.133, 6.892, 8.275], [8.111, 5.044, 6.285], [3.501, 2.99, 5.846], [4.367, 2.756, 8.879], [4.866, 2.257, 6.336], [10.092, 2.78, 10.504], [2.849, 6.98, 5.489], [8.89, 6.015, 13.01], [3.508, 9.333, 8.17], [3.264, 0.193, 7.276], [6.653, 6.576, 7.827], [2.259, 8.384, 7.707], [8.04, 7.441, 10.812], [2.82, 6.109, 14.488], [0.706, 5.129, 11.412], [3.656, 7.823, 10.588], [0.204, 7.961, 6.195], [2.444, 4.386, 9.555], [7.612, 1.986, 10.322], [5.633, 0.412, 11.019], [7.202, 3.75, 15.837], [0.403, 10.223, 13.253], [8.663, 4.085, 8.821], [6.79, 0.651, 9.954], [3.452, 9.277, 9.805], [8.143, 4.084, 11.527], [6.878, 5.144, 16.538], [1.803, 1.908, 9.093], [8.409, 0.058, 16.378], [9.102, 10.183, 6.4], [2.8, 1.732, 5.064], [9.939, 0.973, 8.629], [10.31, 8.024, 23.509], [5.009, 10.446, 20.267], [5.054, 2.703, 20.103], [6.81, 2.776, 23.512], [3.179, 5.378, 18.235], [1.563, 4.069, 23.884], [3.31, 1.301, 22.122], [0.542, 5.076, 14.329], [10.308, 9.276, 21.926], [3.31, 2.775, 23.51], [5.113, 1.312, 18.564], [8.514, 1.055, 18.353], [10.425, 5.297, 18.041], [8.592, 6.518, 18.566], [8.56, 1.63, 23.936], [3.31, 6.552, 22.124], [6.811, 6.551, 22.124], [8.558, 9.319, 23.884], [8.56, 5.439, 22.411], [8.56, 10.416, 20.113], [10.311, 6.554, 22.12], [1.559, 1.628, 23.934], [6.372, 10.419, 15.893], [5.347, 1.35, 16.513], [4.878, 7.924, 19.788], [1.517, 6.579, 18.029], [3.31, 8.025, 23.511], [5.06, 1.629, 23.935], [1.576, 10.317, 20.318], [1.946, 9.84, 16.203], [10.31, 1.302, 22.123], [0.983, 2.543, 12.959], [6.833, 7.528, 18.296], [5.061, 6.879, 23.936], [5.008, 6.422, 18.366], [6.809, 9.274, 21.927], [10.309, 4.026, 21.929], [8.604, 7.934, 20.066], [6.768, 8.966, 19.788], [9.864, 4.327, 12.611], [6.811, 8.024, 23.511], [10.086, 7.891, 18.03], [10.404, 10.452, 18.168], [5.056, 4.07, 23.884], [8.557, 4.071, 23.886], [8.583, 2.552, 20.04], [6.81, 1.302, 22.124], [1.52, 2.939, 15.92], [8.562, 6.878, 23.936], [5.06, 0.189, 22.411], [3.575, 2.608, 18.072], [1.611, 5.136, 20.274], [3.31, 4.025, 21.926], [3.301, 3.897, 19.738], [6.838, 3.692, 19.849], [1.559, 0.189, 22.409], [5.047, 5.24, 20.133], [5.06, 5.439, 22.412], [5.059, 9.319, 23.884], [8.559, 0.19, 22.411], [6.81, 4.024, 21.928], [6.728, 4.976, 18.217], [3.251, 9.177, 19.848], [1.558, 9.32, 23.882], [1.636, 2.589, 19.567], [8.479, 5.207, 20.172], [3.31, 9.274, 21.927], [10.31, 2.775, 23.512], [10.346, 9.15, 19.768], [1.559, 5.44, 22.412], [1.559, 6.879, 23.936], [6.292, 0.647, 14.038], [10.346, 3.722, 19.725], [1.615, 7.885, 19.57], [4.645, 9.26, 15.708], [3.332, 7.832, 17.536], [4.694, 10.184, 12.72], [8.832, 8.58, 13.125], [6.795, 2.868, 13.892], [6.643, 10.245, 18.224], [6.88, 2.297, 18.351], [9.711, 3.984, 15.933], [4.707, 6.134, 13.381], [4.922, 3.956, 13.853], [10.296, 9.229, 16.26], [3.579, 10.296, 18.068], [8.992, 3.181, 14.063], [3.233, 4.946, 12.062], [2.878, 0.81, 12.963], [1.696, 1.647, 17.482], [2.64, 3.704, 13.961], [5.525, 5.984, 16.299], [9.855, 2.505, 17.651]]}, "structure_after_r2SCAN": {"cell_angstrom": [10.5, 10.5, 29.0], "elements": "O O Si O O O O O O O Si O O O Si Si O O Si Si O O Si Si O O Si O Si Si O Si Si Si Si Si O Si Si O Si O Si O O O O O Si O O O O O O Si O O O O O O O Si O O Si O O O O O Hf O O Hf O O O O O Hf Hf Hf O Hf O O O O Hf O O O Hf O O Hf Hf O O O O O O O Hf O O O Hf Hf Hf O O O O O O O O Hf O O O Hf Hf Hf O Hf O Hf O O Hf O O O O Hf Hf Hf O O Ce O O O Ho O Ho O O Ho Ho O Ho O O O O Ce Ho O O", "tags": "010111010010110100001001011111000111000000000101000011110111110111111000211212212211112222212211112211211212211121122121221121121222211211221221111111111111111111111", "positions_angstrom": [[8.918, 8.432, 8.242], [0.912, 7.53, 15.511], [9.775, 1.052, 7.009], [7.838, 9.955, 9.966], [2.314, 7.002, 10.274], [4.031, 8.174, 12.066], [4.837, 8.443, 7.84], [6.655, 7.383, 13.056], [6.283, 1.078, 8.456], [0.777, 1.049, 6.421], [3.282, 9.858, 16.11], [5.702, 6.305, 5.412], [0.924, 0.684, 11.007], [4.853, 6.932, 9.871], [7.134, 6.383, 6.284], [1.39, 6.779, 14.138], [3.78, 4.45, 5.157], [2.109, 9.531, 5.297], [1.842, 8.138, 6.138], [5.511, 2.351, 7.811], [10.188, 8.944, 10.759], [2.535, 3.349, 7.111], [4.111, 5.93, 5.808], [8.443, 3.262, 10.199], [6.579, 3.515, 7.588], [1.049, 7.83, 12.908], [0.382, 1.577, 9.801], [8.27, 6.765, 15.878], [10.459, 8.933, 12.372], [8.79, 8.655, 9.882], [4.159, 5.885, 7.432], [8.142, 3.76, 7.31], [2.794, 3.078, 8.68], [1.328, 1.116, 12.523], [2.104, 5.436, 10.682], [8.133, 7.291, 12.483], [8.94, 2.442, 6.709], [2.239, 0.499, 5.995], [9.228, 8.556, 6.652], [8.087, 7.658, 5.882], [5.133, 6.892, 8.275], [8.111, 5.044, 6.285], [3.501, 2.99, 5.846], [4.367, 2.756, 8.879], [4.866, 2.257, 6.336], [9.983, 2.747, 10.529], [2.849, 6.98, 5.489], [8.939, 6.0, 12.998], [3.508, 9.333, 8.17], [3.264, 0.193, 7.276], [6.653, 6.576, 7.827], [2.259, 8.384, 7.707], [8.152, 7.474, 10.819], [2.904, 6.286, 14.345], [0.562, 5.24, 11.044], [3.641, 7.864, 10.536], [0.204, 7.961, 6.195], [2.475, 4.442, 9.461], [7.488, 2.004, 10.384], [5.516, 0.314, 10.866], [7.247, 4.564, 15.177], [0.376, 10.353, 13.203], [8.663, 4.085, 8.821], [6.744, 0.632, 9.942], [3.439, 9.326, 9.789], [8.072, 4.118, 11.501], [6.852, 5.944, 15.855], [1.763, 1.964, 9.114], [8.382, 0.525, 15.783], [9.102, 10.183, 6.4], [2.8, 1.732, 5.064], [9.939, 0.973, 8.629], [10.244, 8.817, 22.8], [4.938, 11.2, 19.567], [5.019, 3.433, 19.412], [6.744, 3.569, 22.802], [3.179, 6.005, 17.549], [1.497, 4.862, 23.174], [3.244, 2.094, 21.412], [0.67, 5.29, 13.95], [10.242, 10.069, 21.216], [3.244, 3.568, 22.8], [5.1, 2.038, 17.842], [8.452, 1.701, 17.659], [10.266, 5.931, 17.448], [8.518, 7.246, 17.92], [8.494, 2.424, 23.226], [3.244, 7.345, 21.414], [6.745, 7.344, 21.414], [8.492, 10.112, 23.174], [8.494, 6.232, 21.701], [8.515, 11.162, 19.44], [10.245, 7.346, 21.41], [1.493, 2.422, 23.224], [6.375, 10.824, 15.379], [5.484, 1.944, 15.779], [4.836, 8.637, 19.177], [1.447, 7.148, 17.623], [3.244, 8.818, 22.801], [4.994, 2.422, 23.226], [1.541, 11.11, 19.545], [1.815, 10.354, 15.671], [10.244, 2.095, 21.414], [1.028, 2.697, 12.758], [6.742, 8.275, 17.613], [4.995, 7.672, 23.226], [4.943, 7.133, 17.729], [6.743, 10.068, 21.218], [10.243, 4.819, 21.22], [8.518, 8.677, 19.399], [6.687, 9.676, 19.138], [9.958, 4.312, 12.386], [6.745, 8.817, 22.801], [10.097, 8.514, 17.448], [10.307, 11.076, 17.473], [4.99, 4.863, 23.175], [8.491, 4.864, 23.176], [8.467, 3.277, 19.449], [6.744, 2.095, 21.414], [1.542, 3.242, 15.5], [8.496, 7.672, 23.226], [4.994, 0.982, 21.701], [3.523, 3.224, 17.426], [1.533, 5.957, 19.492], [3.244, 4.818, 21.216], [3.265, 4.558, 19.032], [6.776, 4.426, 19.158], [1.493, 0.982, 21.699], [5.008, 5.98, 19.461], [4.994, 6.232, 21.702], [4.993, 10.112, 23.174], [8.493, 0.983, 21.701], [6.744, 4.817, 21.218], [6.678, 5.724, 17.524], [3.211, 9.884, 19.16], [1.492, 10.113, 23.172], [1.596, 3.342, 19.003], [8.394, 5.945, 19.509], [3.244, 10.067, 21.217], [10.244, 3.568, 22.802], [10.296, 9.848, 19.092], [1.493, 6.232, 21.702], [1.493, 7.672, 23.226], [6.386, 0.894, 13.518], [10.224, 4.388, 19.073], [1.56, 8.621, 19.037], [4.516, 9.797, 15.059], [3.26, 8.496, 17.039], [4.618, 10.261, 12.624], [9.034, 8.6, 13.108], [6.856, 3.146, 13.52], [6.592, 10.949, 17.595], [6.862, 3.023, 17.655], [9.55, 4.7, 15.438], [4.778, 6.348, 13.276], [4.965, 4.177, 13.521], [10.224, 9.699, 15.539], [3.586, 10.962, 17.35], [9.074, 3.287, 13.908], [3.074, 5.144, 11.937], [2.873, 0.938, 12.907], [1.586, 2.096, 17.075], [2.756, 3.92, 13.722], [5.445, 6.686, 15.602], [9.784, 3.166, 17.096]]}, "notes_on_the_results": {"known_limit": "Where our DFT code holds a lanthanide's 4f shell in the core, it uses pslibrary's PAW files with an added f projector. That projector was set by agreement with VASP, so a repeat in VASP isn't wholly independent. "}, "run_times": ["melt and quench of 2 cells with the learned potential PET-MAD, 64 runs (165 atoms): 2,097 to 5,542 s each on 4 vCPUs (AMD EPYC, Intel Xeon).", "r²SCAN relaxation in our DFT code, 128 runs (165 atoms): 341 to 6,477 s each on 16 vCPUs (AMD EPYC, Intel Xeon).", "HSE06 single point in our DFT code, 4 runs (165 atoms): 601 to 777 s each on 16 vCPUs (AMD EPYC)."]}